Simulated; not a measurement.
{"formula": "Cs2NaAu2", "space_group": "C2/c", "property": "optical response and colour of a metal", "method": {"name": "r²SCAN", "program": "dft", "known_error": "In our tests on 21 metals, its reflectance near 633 nm missed the measured one by 4 percentage points in the median, but by 19 to 28 in copper, TiN and AuAl₂, and in an earlier test by 38 in VN."}, "notes": ["The spectrum is that of independent particles, without local fields or spin–orbit coupling. The free electrons' damping isn't calculated, but taken as 0.1 eV. The transitions between bands are smeared by 0.1 eV, and their lifetimes, which would smooth peaks and dips, are left out.", "A reflectance is a flat surface's at normal incidence, and the colour is that of its mirror reflection in daylight. They and ε are means over polarisations. The film is free-standing and has that mean ε, and the sunlight is AM1.5G. The sphere is far smaller than the wavelength, and a value for a range is a mean over photon energy. The dip is the lowest clear local minimum from 390 to 750 nm, and its place is only rough.", "r²SCAN puts the filled d bands of Au too high, so any transitions from them begin too low, in a true metal by some tenths of an eV.", "The lowest plasmon is taken as the first energy at which ε₁ rises through zero with an ε₂ under 2, or under 5 if that zero is sharp. The strongest peak of energy loss can lie far higher."], "structure": {"cell": {"a": 12.431, "b": 7.208, "c": 8.739, "beta": 101.81}, "sites": [["Cs", "8f", 0.1466, 0.141, 0.1345], ["Na", "4e", 0, 0.565, 0.25], ["Au", "8f", 0.1477, 0.3417, 0.5121]], "relaxed_in": "r²SCAN", "starting_structure": "a calculated one from the Alexandria database"}, "values": {"unscreened_plasma_energy_of_free_electrons_eV": 2.0, "least_unscreened_plasma_energy_over_polarisations_eV": 1.67, "polarisation_of_plasmon_and_onset": "in the direction in which the crystal conducts best", "lowest_plasmon_eV": 6.25, "interband_onset_eV": null, "reflectance_percent": {"450 nm": 24, "550 nm": 22, "633 nm": 28, "650 nm": 29}, "permittivity_at_633_nm": {"ε1": 1.3, "ε2": 6.4}, "dip_in_reflectance": {"wavelength_nm": 510, "reflectance_percent": 20}, "interband_ε2": {"0.5 eV": 25, "0.75 eV": 12, "1 eV": 5.2, "1.25 eV": 4.7, "1.5 eV": 5.6, "2 eV": 6.1, "3 eV": 4.1, "5 eV": 3.6}, "colour_CIELAB": {"L*": 55, "a*": 9, "b*": 0, "C*": 9}, "sunlight_absorbed_by_an_opaque_piece_percent": 69, "daylight_through_a_10_nm_film_percent": 64, "width_of_hyperbolic_range_eV": 0.0, "absorption_of_a_small_sphere_in_water_um2_per_um3": {"400 to 700 nm": 22, "700 to 1350 nm": 14}, "mean_interband_ε2_from_800_to_2500_nm": 9.1}, "ground_state": {"method": "r²SCAN", "program": "dft", "energy_above_hull_meV_per_atom": 30, "magnetic_order": "none"}, "notes_on_the_results": {"notes": ["The free electrons' plasma energy is 2.00 eV (2.3 at 14° from a, 1.9 along b and 1.7 at 26° from c). The plasmon is given for light polarised in the direction in which the crystal conducts best. That polarisation's ε₁ first rises through zero at 1.22 eV, but with an ε₂ of 6.1 that is too damped to count as a plasmon. The lowest zero that is sharp, or has little loss, is the plasmon at 6.25 eV.", "Up to 8 eV, the mean ε₂ of the transitions between bands has local peaks of 6.7 at 1.8 eV, 4.4 at 2.8 eV, 4.4 at 4.0 eV and 4.2 at 5.3 eV. For light polarised in the direction in which the crystal conducts best, the ε₂ of the transitions between bands is already over 1 at 0.3 eV, the lowest energy that is looked at, so no onset is given. A clear window, in which it stays under 1 just above the plasmon, is looked for only where the plasmon lies under 5 eV.", "At 633 nm, by axis, ε is 0.37 + 4.2i at 14° from c, 1.3 + 5.7i along b and 2.3 + 9.2i at 25° from a. Depending on the polarisation, the reflectance runs from 15 to 41%, a contrast of 27 points by the unrounded values.", "Between 0.5 and 5 eV, a small sphere of it in water absorbs with its most prominent peak at 1.04 eV, where its cross-section for each volume is 17 μm² per μm³ and ε is −0.84 + 4.0i for the polarisation that absorbs most. By 5 eV that cross-section has risen further, to 49. The sphere's plasmon needs ε₁ near −3.5 and a small ε₂.", "From 5.92 eV to 7.34 eV, ε₁ is negative for one polarisation and positive for another, and that is the widest of several such stretches. But to count as hyperbolic it has to be larger in size than ε₂ in both, and no such range is 0.05 eV wide. Within that stretch it comes nearest at 6.81 eV, where ε is −0.44 + 1.5i along b and 0.32 + 1.1i at 28° from a."]}, "run_times": {"this_property": ["r²SCAN single point with independent-particle optics (10 atoms, 180 k-points, 167 bands, k·p interpolation between the k-points): 65 s on 16 vCPUs (Intel Xeon)."]}}